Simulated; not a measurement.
{"material": "amorphous SiO₂/largely crystalline HfO₂ with an oxide layer of 75% Rb and 25% U", "family": "dipole layers between amorphous silica and largely crystalline hafnia", "design": {"dopant": "Rb", "codopant": "U", "share": 25}, "added_cations_1e14_per_cm2": {"Rb": 5.44, "U": 1.81}, "method": "Learned potentials made this structure. NEP89 quenched the two films, and PET-MAD relaxed them, and then, with every mass set to 25 u, melted the middle of the stack at 5000 K, held it at 3200 K for 4.5 ps, cooled it to 1400 K in 9 ps and then to 100 K, and relaxed it. r²SCAN at 500 eV (PAW, Γ point, dipole correction) then relaxed it for up to 12 steps, towards 0.12 eV/Å. Atoms tagged 0 stayed where the potentials put them, and those tagged 2 moved as one body. The undoped stacks' and crystalline oxides' values were calculated beforehand in the DFT code, with the same PAW files. A threshold shift is the vacuum step of a blank, which is the same stack with a layer of HfO₂, less this stack's.", "check_against_measurements": "This method missed its check: for six elements, differences between mean shifts were 0.32 V off, where 0.25 was allowed and predicting no change gives 0.44. That supports a large change's direction, and not its size. The other quantities are unchecked. No measured shift was compared for Rb. No measured shift was compared for U.", "limits": "There is no silicon channel, gate metal or fixed charge, and the layer was put at the interface by hand. The potentials have no explicit long-range electrostatics. PET-MAD's energies favour large dipoles more than r²SCAN's do, so it probably exaggerates differences between layers. The slab's free faces can set its gap. The melt's height is fixed by an assumed volume for each oxide, which the added thickness mostly repeats.", "note": "This is one small glass. Its step scatters from glass to glass by 0.6 to 1.2 V, depending on the layer, so only the mean of many is a prediction. A state's shares are as the DFT code divides it among the atoms, and another division would give other shares.", "zero_of_the_shifts": "The blank only adds HfO₂ to HfO₂, which should shift nothing, yet its vacuum step lies 0.26 ± 0.05 V from that of the stack with no layer, for an unknown cause. So the zero of these shifts is unsure by about that much, and those from the blank were mostly more negative than the measured ones.", "threshold_shift_of_all_cells_V": {"mean": -1.321, "standard_error": 0.109, "cells": 113, "mean_from_the_stack_with_no_layer": -1.048}, "r2SCAN": {"vacuum_step_hafnia_less_silica_eV": 0.49, "slab_gap_eV": 1.338, "highest_filled_state_shares": {"Si": 0.0, "O": 0.94, "Hf": 0.05, "Rb": 0.0, "U": 0.0}, "lowest_empty_state_shares": {"Si": 0.0, "O": 0.08, "Hf": 0.0, "Rb": 0.0, "U": 0.92}, "threshold_shift_V": -0.887, "largest_force_left_eV_per_angstrom": 0.075, "dopants": {"Rb": {"effective_coordination_number": 7.55, "oxygen_bond_angstrom": 2.975, "share_of_its_oxygens_on_Si": 0.55, "share_of_its_oxygens_on_Hf": 0.47}, "U": {"effective_coordination_number": 4.42, "oxygen_bond_angstrom": 2.007, "share_of_its_oxygens_on_Si": 0.5, "share_of_its_oxygens_on_Hf": 0.3}}, "Si_O_Si_bridges": 42, "oxygens_on_one_Si": 12, "O_O_bonds": 0}, "structure_from_the_learned_potentials": {"cell_angstrom": [10.5, 10.5, 31.0], "elements": "Si O O Si Si Si Si O O Si Si O Si O O O O O O Si O O Si O O O O Si O Si O Si O O O O O O Si O O O Si O Si O Si Si O Si O Si Si O O Si O O O O O O O Si O Si O O O O O O O O O O Hf O O O O O O Hf Hf O Hf Hf Hf Hf O Hf O O Hf Hf Hf O O O O O O Hf Hf O O O O O O O Hf O O Hf O O O O O Hf O Hf O O O O O O O Hf O Hf O Hf Hf O O O Hf O Hf Hf Rb O U Rb O U Rb O O O Rb Rb Rb O O O O", "tags": "11100111110010101000110110011010100010101011100001110010100110110111010111121121121111111211121121112122112111212211122121112212122112112111221111111111111111111", "positions_angstrom": [[0.899, 0.414, 13.122], [4.214, 4.27, 10.978], [3.203, 8.091, 11.772], [3.596, 3.694, 6.79], [5.059, 10.08, 8.61], [0.022, 3.414, 13.159], [0.948, 6.047, 14.565], [10.009, 10.172, 12.533], [1.819, 2.738, 16.246], [1.737, 7.323, 11.808], [6.963, 6.134, 8.377], [6.933, 4.547, 8.668], [9.888, 9.296, 11.156], [4.485, 0.013, 5.4], [3.776, 5.114, 13.562], [4.47, 0.942, 7.914], [1.742, 10.145, 14.185], [0.477, 1.61, 8.057], [4.698, 9.013, 7.462], [1.615, 8.083, 7.249], [5.892, 3.625, 12.95], [10.19, 5.724, 9.541], [4.222, 6.594, 6.743], [0.237, 3.873, 11.604], [7.883, 3.772, 10.979], [10.227, 4.294, 7.399], [6.672, 10.283, 8.777], [4.313, 9.204, 11.385], [0.783, 4.501, 14.083], [5.058, 1.201, 6.397], [0.519, 1.943, 13.553], [3.952, 9.093, 5.998], [9.9, 10.301, 9.869], [4.401, 7.62, 5.462], [2.312, 8.982, 6.04], [0.42, 6.954, 7.177], [1.303, 7.077, 13.349], [8.428, 6.353, 7.675], [4.327, 3.158, 9.798], [5.656, 6.439, 7.485], [0.628, 8.26, 11.082], [4.059, 3.789, 8.338], [3.192, 1.328, 11.735], [3.411, 1.892, 10.239], [7.241, 3.285, 9.605], [4.502, 2.638, 5.946], [7.608, 0.792, 7.878], [0.862, 3.185, 7.874], [8.03, 2.126, 8.749], [7.02, 7.701, 11.156], [10.328, 0.646, 16.52], [0.764, 4.82, 10.397], [9.959, 5.845, 7.916], [2.048, 3.235, 6.774], [8.436, 8.516, 11.298], [10.395, 0.1, 8.311], [6.863, 7.127, 9.662], [1.39, 3.783, 9.301], [3.802, 5.15, 6.142], [4.18, 9.601, 9.842], [3.514, 2.51, 12.803], [8.996, 0.065, 7.449], [10.103, 6.436, 15.391], [4.245, 3.994, 12.609], [0.916, 9.347, 8.05], [0.417, 2.137, 16.81], [5.826, 2.534, 9.898], [5.861, 8.778, 11.607], [6.688, 1.162, 6.562], [1.801, 5.917, 11.009], [2.917, 7.122, 7.658], [8.925, 3.292, 13.484], [8.979, 5.862, 12.97], [6.875, 2.444, 17.488], [6.42, 8.479, 21.797], [6.753, 0.278, 25.6], [6.247, 5.679, 17.453], [3.92, 2.076, 18.579], [8.683, 6.055, 23.96], [5.811, 7.359, 16.594], [1.415, 3.587, 21.078], [9.947, 4.014, 23.219], [10.328, 5.85, 20.472], [7.054, 10.213, 20.858], [9.024, 7.462, 19.571], [2.441, 4.471, 18.862], [3.633, 0.341, 19.404], [5.091, 6.934, 21.177], [0.171, 2.384, 22.193], [5.281, 5.855, 24.47], [9.142, 7.624, 21.767], [5.599, 2.295, 22.612], [4.001, 9.464, 17.835], [3.593, 9.446, 24.428], [5.842, 8.792, 18.063], [10.345, 5.952, 22.605], [7.62, 7.633, 23.254], [7.02, 9.885, 16.81], [5.616, 10.311, 19.523], [4.457, 4.694, 17.296], [6.665, 4.856, 25.444], [8.269, 6.498, 17.929], [0.385, 7.556, 23.724], [5.513, 9.897, 24.41], [4.306, 3.828, 19.406], [5.376, 7.029, 19.184], [7.427, 2.721, 23.51], [6.215, 6.096, 22.655], [7.582, 1.059, 14.782], [3.527, 7.756, 22.046], [2.005, 2.518, 23.345], [7.493, 8.674, 19.44], [2.757, 0.59, 23.173], [6.079, 7.925, 24.58], [6.279, 4.361, 19.284], [10.493, 0.319, 19.503], [0.875, 0.612, 21.327], [6.398, 0.31, 22.793], [4.639, 4.142, 23.447], [8.571, 0.991, 18.66], [3.526, 6.586, 24.972], [2.942, 4.12, 22.357], [0.546, 2.202, 18.454], [9.22, 5.076, 16.69], [8.562, 9.312, 23.871], [9.906, 0.846, 23.315], [9.505, 2.74, 20.579], [8.918, 2.442, 25.549], [0.594, 5.104, 17.549], [1.854, 5.681, 22.938], [4.473, 1.332, 23.996], [7.717, 2.82, 19.368], [8.958, 4.168, 18.568], [8.195, 0.971, 24.431], [10.284, 8.761, 18.995], [10.173, 9.45, 22.63], [8.319, 4.098, 24.645], [6.774, 1.87, 20.892], [9.066, 10.176, 21.005], [3.593, 0.209, 21.462], [2.476, 7.714, 23.728], [1.472, 9.645, 23.476], [2.468, 4.544, 16.841], [0.362, 4.108, 19.408], [7.323, 1.005, 12.056], [4.234, 2.826, 21.23], [8.091, 1.128, 16.581], [4.214, 7.534, 14.421], [6.663, 6.526, 12.205], [7.548, 4.747, 12.978], [2.243, 7.4, 19.398], [2.176, 6.121, 15.637], [3.916, 5.312, 20.901], [1.795, 10.322, 18.932], [8.068, 8.195, 14.74], [1.347, 8.897, 16.483], [3.989, 1.078, 15.511], [1.731, 0.683, 11.717], [9.623, 3.032, 16.288], [4.217, 0.11, 12.196], [7.354, 5.048, 15.834]]}, "structure_after_r2SCAN": {"cell_angstrom": [10.5, 10.5, 31.0], "elements": "Si O O Si Si Si Si O O Si Si O Si O O O O O O Si O O Si O O O O Si O Si O Si O O O O O O Si O O O Si O Si O Si Si O Si O Si Si O O Si O O O O O O O Si O Si O O O O O O O O O O Hf O O O O O O Hf Hf O Hf Hf Hf Hf O Hf O O Hf Hf Hf O O O O O O Hf Hf O O O O O O O Hf O O Hf O O O O O Hf O Hf O O O O O O O Hf O Hf O Hf Hf O O O Hf O Hf Hf Rb O U Rb O U Rb O O O Rb Rb Rb O O O O", "tags": "11100111110010101000110110011010100010101011100001110010100110110111010111121121121111111211121121112122112111212211122121112212122112112111221111111111111111111", "positions_angstrom": [[0.952, 0.397, 13.07], [4.242, 4.275, 11.0], [3.233, 8.076, 11.729], [3.596, 3.694, 6.79], [5.059, 10.08, 8.61], [0.072, 3.403, 13.146], [0.99, 6.074, 14.515], [10.053, 10.138, 12.519], [1.929, 2.615, 16.016], [1.766, 7.327, 11.734], [6.963, 6.134, 8.377], [6.933, 4.547, 8.668], [9.915, 9.284, 11.136], [4.485, 0.013, 5.4], [3.772, 5.033, 13.625], [4.47, 0.942, 7.914], [1.851, 10.116, 14.072], [0.477, 1.61, 8.057], [4.698, 9.013, 7.462], [1.615, 8.083, 7.249], [5.904, 3.592, 12.976], [10.182, 5.72, 9.542], [4.222, 6.594, 6.743], [0.311, 3.902, 11.613], [7.894, 3.779, 10.983], [10.227, 4.294, 7.399], [6.672, 10.283, 8.777], [4.334, 9.2, 11.359], [0.798, 4.494, 14.112], [5.058, 1.201, 6.397], [0.578, 1.928, 13.5], [3.952, 9.093, 5.998], [9.89, 10.305, 9.864], [4.401, 7.62, 5.462], [2.312, 8.982, 6.04], [0.42, 6.954, 7.177], [1.315, 7.054, 13.258], [8.428, 6.353, 7.675], [4.34, 3.174, 9.805], [5.656, 6.439, 7.485], [0.656, 8.26, 11.008], [4.059, 3.789, 8.338], [3.204, 1.317, 11.702], [3.424, 1.905, 10.216], [7.25, 3.293, 9.608], [4.502, 2.638, 5.946], [7.608, 0.792, 7.878], [0.862, 3.185, 7.874], [8.03, 2.126, 8.749], [7.045, 7.682, 11.165], [10.422, 0.543, 16.291], [0.785, 4.835, 10.382], [9.959, 5.845, 7.916], [2.048, 3.235, 6.774], [8.465, 8.497, 11.289], [10.395, 0.1, 8.311], [6.871, 7.1, 9.677], [1.39, 3.783, 9.301], [3.802, 5.15, 6.142], [4.168, 9.594, 9.822], [3.52, 2.485, 12.779], [8.996, 0.065, 7.449], [10.149, 6.493, 15.31], [4.272, 3.958, 12.629], [0.916, 9.347, 8.05], [0.522, 2.036, 16.576], [5.836, 2.542, 9.894], [5.882, 8.772, 11.562], [6.688, 1.162, 6.562], [1.854, 5.935, 10.92], [2.917, 7.122, 7.658], [8.968, 3.251, 13.422], [9.039, 5.773, 12.918], [7.025, 2.426, 17.205], [6.5, 8.38, 21.544], [6.827, 0.186, 25.355], [6.313, 5.587, 17.214], [4.046, 1.973, 18.342], [8.757, 5.962, 23.715], [5.921, 7.261, 16.353], [1.515, 3.48, 20.824], [10.021, 3.922, 22.974], [10.433, 5.757, 20.218], [7.143, 10.125, 20.629], [9.118, 7.374, 19.353], [2.538, 4.394, 18.573], [3.733, 0.248, 19.185], [5.18, 6.832, 20.933], [0.257, 2.295, 21.972], [5.354, 5.762, 24.225], [9.218, 7.527, 21.521], [5.669, 2.202, 22.371], [4.087, 9.349, 17.62], [3.667, 9.353, 24.183], [5.932, 8.689, 17.843], [10.422, 5.859, 22.369], [7.693, 7.54, 23.009], [7.048, 9.816, 16.572], [5.706, 10.202, 19.296], [4.557, 4.59, 17.024], [6.739, 4.763, 25.199], [8.34, 6.388, 17.693], [0.459, 7.463, 23.479], [5.587, 9.804, 24.165], [4.383, 3.739, 19.174], [5.492, 6.895, 18.918], [7.501, 2.628, 23.265], [6.288, 5.996, 22.396], [7.676, 0.909, 14.582], [3.625, 7.645, 21.807], [2.079, 2.425, 23.1], [7.592, 8.583, 19.196], [2.831, 0.497, 22.927], [6.152, 7.833, 24.335], [6.358, 4.262, 19.042], [10.592, 0.259, 19.3], [0.975, 0.525, 21.11], [6.472, 0.218, 22.548], [4.713, 4.049, 23.202], [8.636, 0.897, 18.408], [3.6, 6.494, 24.727], [3.018, 4.03, 22.126], [0.631, 2.105, 18.218], [9.302, 4.989, 16.495], [8.635, 9.219, 23.626], [9.979, 0.754, 23.07], [9.616, 2.601, 20.317], [8.991, 2.349, 25.304], [0.675, 4.898, 17.248], [1.927, 5.588, 22.692], [4.547, 1.24, 23.751], [7.801, 2.742, 19.128], [9.045, 4.107, 18.364], [8.269, 0.878, 24.186], [10.374, 8.676, 18.797], [10.253, 9.36, 22.402], [8.393, 4.005, 24.4], [6.858, 1.784, 20.639], [9.152, 10.09, 20.766], [3.699, 0.113, 21.23], [2.55, 7.621, 23.483], [1.545, 9.552, 23.231], [2.574, 4.451, 16.55], [0.467, 3.998, 19.172], [7.384, 0.984, 11.935], [4.301, 2.729, 20.982], [8.198, 1.009, 16.365], [4.226, 7.577, 14.349], [6.724, 6.546, 12.261], [7.573, 4.714, 13.026], [2.343, 7.287, 19.148], [2.235, 6.171, 15.556], [3.997, 5.216, 20.657], [1.887, 10.256, 18.727], [8.188, 8.208, 14.553], [1.481, 8.855, 16.351], [4.245, 1.079, 15.463], [1.741, 0.676, 11.642], [9.698, 2.911, 16.086], [4.24, 0.107, 12.158], [7.47, 4.982, 15.478]]}, "run_times": ["melt and quench of 2 cells with the learned potential PET-MAD, 64 runs (161 atoms): 2,244 to 7,553 s each on 4 vCPUs (AMD EPYC, Intel Xeon).", "r²SCAN relaxation, 122 runs (161 atoms): 326 to 2,683 s each on 16 vCPUs (AMD EPYC, Intel Xeon).", "HSE06 single point, 2 runs (161 atoms): 611 to 837 s each on 16 vCPUs (AMD EPYC)."]}